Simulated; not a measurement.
{"formula": "CsTlGeI4", "space_group": "I4mm", "property": "band gap", "method": {"name": "HSE06, without phonons or spin–orbit coupling, but for the values that name the coupling", "program": "dft", "known_error": "In our tests on 150 semiconductors to which it gave 1 to 4 eV, HSE06 missed the measured gap by 0.3 eV on average, and was up to about 1 eV too narrow in ionic ones."}, "notes": ["The change that spin–orbit coupling makes to the gap is from HSE06 made self-consistent with it.", "If this is a halide perovskite, its gap with the coupling is far too narrow: in our tests by 0.5 eV with germanium, and in static cubic cells by 1.1 to 2.1 with tin and 1.5 with lead.", "Coordinates of k are in the reciprocal axes of the conventional cell."], "structure": {"cell": {"a": 5.776, "c": 18.214}, "sites": [["Cs", "2a", 0, 0, 0], ["Tl", "2a", 0, 0, 0.2788], ["Ge", "2a", 0, 0, 0.6461], ["I", "2a", 0, 0, 0.4639], ["I", "2a", 0, 0, 0.8004], ["I", "4b", 0, 0.5, 0.1437]], "relaxed_in": "r²SCAN+rVV10", "starting_structure": "a calculated one from the Alexandria database"}, "values": {"band_gap_eV": 1.24, "gap_type": "direct", "valence_top_at": "zone-boundary point k = (0.5, 0.5, 0)", "conduction_bottom_at": "zone-boundary point k = (0.5, 0.5, 0)", "least_direct_gap_eV": 1.24, "band_gap_with_spin_orbit_eV": 1.1, "least_direct_gap_with_spin_orbit_eV": 1.1}, "ground_state": {"method": "r²SCAN+rVV10", "program": "dft", "energy_above_hull_meV_per_atom": 58, "band_gap_eV": 0.93, "band_gap_with_spin_orbit_eV": 0.82, "magnetic_order": "none"}, "notes_on_the_results": {"notes": ["The valence bands are as high at the zone-boundary point k = (0.5, 0.5, 0.5), to within 0.01 eV."]}, "run_times": {"this_property": ["HSE06 single point with band energies, 2 runs (7 atoms): 12 s (16 k-points, bands at 1 k-point) and 52 s (75 k-points, bands at 3 k-points) on 16 vCPUs (Intel Xeon).", "HSE06+SOC single point with band energies (7 atoms, 16 k-points, bands at 1 k-point): 64 s on 16 vCPUs (Intel Xeon).", "Together these used 34 vCPU-minutes."]}}